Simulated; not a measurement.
{"formula": "CdSe", "space_group": "P6_3mc", "property": "point defect", "of": {"defect": "Ta on Cd's site"}, "method": {"name": "HSE06 supercell at one k-point, with the atoms relaxed from where r²SCAN+rVV10 left them after a search in PBEsol, and corrected for its size, with r²SCAN+rVV10's changes of energy in a larger supercell of 96 atoms", "program": "VASP 6.6.1, with our DFT code for the band gap and the permittivities, and pydefect 0.10.1 for the correction", "known_error": "Twelve levels of V to Ni in five semiconductors, none an oxide or halide, lay 0.2 eV too near the valence band on average and up to 0.75; those tests had no larger supercell, no relaxation in the hybrid and no 4d or 5d guest. This method failed a later check on impurities of many sorts, though it would have passed without the cases in Ge. It missed 11 of 52 measured levels, and we allowed at most a fifth. With each missed one put at a band edge, it was off by 17% of the gap on average, and a guess of mid-gap by 24%. That leaves out 54 more, which it hadn't settled or hadn't been run for. Of the 33 in hosts other than Ge it missed 2, and was off by 9%, against that guess's 24%."}, "notes": ["Charges from +3 to +1 were calculated, in a supercell of 48 atoms whose images lie 11.1 Å apart. There, at one mean-value k-point, away from Γ, VASP relaxed twelve defect structures with PBEsol, and then, with r²SCAN+rVV10, the best at each charge that the defect held. A relaxation stops, often at its first step in the second functional, once it is predicted to gain under 4 meV more in the first or 8 meV in the second, and that gain is counted. One that runs out of steps may have up to 50 meV left. The size correction (after Kumagai and Oba) uses a static permittivity of 9.4 to 9.9 by axis.", "Where Ta has a partly filled d or f shell, its levels are less sure, since its starting structures and spins come from semilocal functionals, and a hybrid too can misplace such a shell.", "Each charge's spin was chosen at a k-point that splits degenerate levels, and in PBEsol unless another came close there, so a higher one may be the true one. Only the nearest neighbours are listed, so longer bonds may be left out.", "Spin–orbit coupling is left out, though it is strong in the 5d shell of Ta, so any level or spin that involves that shell is less sure."], "caution": "Some of these results are doubtful; see the notes after them.", "structure": {"cell": {"a": 4.317, "c": 7.042}, "sites": [["Cd", "2b", "1/3", "2/3", 0], ["Se", "2b", "1/3", "2/3", 0.3757]], "relaxed_in": "r²SCAN+rVV10", "starting_structure": "a measured one from the Crystallography Open Database"}, "values": {"host_band_gap_eV": 1.58, "stable_charges": [3, 2, 1, 0], "further_charges_may_be_stable": true, "transition_levels": [{"charges": "+3/+2", "above_valence_band_eV": 0.67, "below_conduction_band_eV": 0.91}, {"charges": "+2/+1", "above_valence_band_eV": 1.08, "below_conduction_band_eV": 0.51}, {"charges": "+1/0", "above_valence_band_eV": null, "below_conduction_band_eV": null}], "capture_of_a_carrier": {"charge_before": 3, "captures": "electron", "zero_phonon_line_eV": 0.91, "relaxation_energy_eV": 0.28, "mean_phonon_energy_meV": 23, "huang_rhys_factor": 12.2, "classical_barrier_to_nonradiative_capture_eV": 0.35, "emission_peak_if_radiative_eV": 0.63, "emission_width_at_300_K_eV": 0.29}}, "ground_state": {"method": "r²SCAN+rVV10", "program": "our DFT code", "energy_above_hull_meV_per_atom": 0, "magnetic_order": "none"}, "notes_on_the_results": {"notes": ["VASP then relaxed the perfect cell and three of the defect's structures in HSE06, on the same lattice but without dispersion forces. The perfect cell's atoms hardly moved. The valence-band top is the perfect cell's highest level, moved by r²SCAN's step from its k-point to the true top, and the gap of 1.6 eV is HSE06's by our DFT code.", "With r²SCAN+rVV10, VASP also relaxed the states that are stable or nearly so in a larger supercell, of 96 atoms whose images lie 14.1 Å apart, and corrected them likewise. That changed their energies by +0.01 eV at +3, +0.03 eV at +2 and +0.01 eV at +1. HSE06 wasn't run in that cell, and its energies at those charges are given the same changes.", "As the Fermi level rises through the gap, the defect's charge goes from +3 to +2, then +1, then 0. (+3/+2) lies 0.67 eV above the valence-band top and 0.91 eV below the conduction-band bottom. (+2/+1) lies 1.08 eV above the valence-band top and 0.51 eV below the conduction-band bottom. (+1/0) isn't settled: at a charge of 0, a further electron may well be held like the one before it, but this method can't show by how much. It isn't known whether the defect can turn negative.", "Counting from the valence-band top, the study from r²SCAN+rVV10's energies, in the same gap, has (+3/+2) at 0.64 eV; (+2/+1) at 1.04 eV; (+1/0) not settled.", "At a charge of +3, it has 4 Se at 2.42 Å, where Cd had 4 Se at 2.64 Å. At a charge of +2, with one unpaired electron and 87% of the atoms' spin on one Ta, it has 4 Se at 2.48 Å, where Cd had 4 Se at 2.64 Å. At a charge of +1, with two unpaired electrons and 87% of the atoms' spin on one Ta, it has 4 Se at 2.52 Å, where Cd had 4 Se at 2.64 Å.", "The defect's own relaxation in HSE06 gained 0.01 eV at +3, 0.00 eV at +2 and 0.00 eV at +1.", "At a charge of +3 the defect can capture an electron from the conduction-band bottom, which frees 0.91 eV. The atoms then move, by 2.7 amu^½ Å in mass-weighted distance, and give 0.28 eV to phonons, so the emission peaks at 0.63 eV. Of that relaxation, 0.02 eV is the correction for the cell's size, mostly for the ions' polarisation beyond it. The motion and its forces are only those within the cell. By the forces that set off that motion, the phonons' mean energy is 23 meV, and so the Huang–Rhys factor is 12. That makes the band 0.19 eV wide at half its height in the cold, and 0.29 eV at 300 K. The two states' parabolas cross 0.35 eV up, which is the classical barrier to capture without light. Any error in HSE06's gap passes into these energies. Stiff modes rule the phonons' mean energy, so the Huang–Rhys factor is a lower bound. This isn't the light of a transition within Ta's own d or f shells, which wasn't calculated. In our one test, HSE06 put the emission of C in GaN 0.6 eV too low.", "The functionals r²SCAN+rVV10, HSE06 and DD-RSH-CAM agree that this defect can turn positive (a donor level), and that it is stable at a charge of +3, +2, +1 and 0. A level counts here however deep it is, and needn't dope the crystal. Further charges may be stable in each. Of the levels that can be compared, (+2/+1) differs most: r²SCAN+rVV10, HSE06 and DD-RSH-CAM put it 66%, 68% and 58% of the way up their gaps, and differ by 10% of the gap. Levels that aren't settled in r²SCAN+rVV10, HSE06 or DD-RSH-CAM are left out of this comparison, and the functionals may differ more on those. These results aren't independent: each hybrid starts from r²SCAN+rVV10's structures and spins and tries no other charge, and r²SCAN+rVV10 takes HSE06's band edges.", "Across a series of dopants on Cd's site in this crystal, r²SCAN+rVV10, HSE06 and DD-RSH-CAM agree on the trend of the levels that all three give as values. Among 6 dopants, 11 pairs of those levels have the same charges and lie at least 5% of the gap apart in some functional, and all three put 11 of these pairs in the same order. That leaves out any level that one of them doesn't settle, on which they may agree less. On whether a dopant can turn positive, negative, both or neither anywhere in the gap, they agree for 6 of the 6 whose stable charges all three give.", "The remaining notes are on the crystal's structure and ground state.", "At its size, the gap in r²SCAN+rVV10 is typically 20 to 40% too narrow, by our tests, and can be under half the real one."]}, "run_times": {"this_property": ["Our DFT code, r²SCAN single point, 2 runs (4 atoms): 6 s (108 k-points) and 7 s (486 k-points) on 4 vCPUs (AMD EPYC).", "Our DFT code, r²SCAN single point with band energies, 3 runs (4 atoms): from 5 s (108 k-points, bands at 3 k-points) to 8 s (108 k-points, bands at 64 k-points) on 4 vCPUs (AMD EPYC), summing to 20 s.", "Our DFT code, HSE06 single point (4 atoms, 196 k-points): 13 s on 16 vCPUs (AMD EPYC).", "Our DFT code, r²SCAN DFPT Γ-point phonons, permittivity and Born charges with their ground state (4 atoms, 245 k-points, 700-point k-mesh for the density and further k-points of its own for the field's response): 83 s on 4 vCPUs (AMD EPYC).", "pydefect, finite-size charge corrections, 23 runs: 2 to 3 s each on 4 vCPUs, summing to 54 s.", "Its runs, timed or not, include those on the perfect crystal, and the semilocal search for the defect's structures."]}}